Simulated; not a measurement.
{"formula": "Zr4CuInC2", "space_group": "P-6m2", "property": "optical response and colour of a metal", "method": {"name": "r²SCAN", "program": "dft", "known_error": "In our tests on 21 metals, its reflectance near 633 nm missed the measured one by 4 percentage points in the median, but by 19 to 28 in copper, TiN and AuAl₂, and in an earlier test by 38 in VN."}, "notes": ["The spectrum is that of independent particles, without local fields or spin–orbit coupling. The free electrons' damping isn't calculated, but taken as 0.1 eV. The transitions between bands are smeared by 0.1 eV, and their lifetimes, which would smooth peaks and dips, are left out.", "A reflectance is a flat surface's at normal incidence, and the colour is that of its mirror reflection in daylight. They and ε are means over polarisations. The film is free-standing and has that mean ε, and the sunlight is AM1.5G. The sphere is far smaller than the wavelength, and a value for a range is a mean over photon energy. The dip is the lowest clear local minimum from 390 to 750 nm, and its place is only rough.", "The lowest plasmon is taken as the first energy at which ε₁ rises through zero with an ε₂ under 2, or under 5 if that zero is sharp. The strongest peak of energy loss can lie far higher. Over 8 eV ε₁ often grazes zero, so the plasmon can be many eV wide, and another zero could have counted. Its energy hasn't been tested against measurement."], "structure": {"cell": {"a": 3.347, "c": 14.144}, "sites": [["Zr", "2g", 0, 0, 0.3224], ["Zr", "2h", "1/3", "2/3", 0.1421], ["Cu", "1a", 0, 0, 0], ["In", "1d", "1/3", "2/3", 0.5], ["C", "2i", "2/3", "1/3", 0.236]], "relaxed_in": "r²SCAN", "starting_structure": "a calculated one from the Open Quantum Materials Database"}, "values": {"unscreened_plasma_energy_of_free_electrons_eV": 3.0, "least_unscreened_plasma_energy_over_polarisations_eV": 1.5, "polarisation_of_plasmon_and_onset": "across c", "lowest_plasmon_eV": 15.34, "interband_onset_eV": null, "reflectance_percent": {"450 nm": 47, "550 nm": 39, "633 nm": 45, "650 nm": 46}, "permittivity_at_633_nm": {"ε1": 1.7, "ε2": 13}, "dip_in_reflectance": {"wavelength_nm": 570, "reflectance_percent": 38}, "interband_ε2": {"0.5 eV": 37, "0.75 eV": 45, "1 eV": 44, "1.25 eV": 24, "1.5 eV": 17, "2 eV": 12, "3 eV": 15, "5 eV": 10}, "colour_CIELAB": {"L*": 70, "a*": 5, "b*": -7, "C*": 8}, "sunlight_absorbed_by_an_opaque_piece_percent": 48, "daylight_through_a_10_nm_film_percent": 35, "width_of_hyperbolic_range_eV": 0.0, "absorption_of_a_small_sphere_in_water_um2_per_um3": {"400 to 700 nm": 14, "700 to 1350 nm": 6.6}, "mean_interband_ε2_from_800_to_2500_nm": 35}, "ground_state": {"method": "r²SCAN", "program": "dft", "energy_above_hull_meV_per_atom": 98, "magnetic_order": "none"}, "notes_on_the_results": {"notes": ["The free electrons' plasma energy is 3.00 eV (3.5 across c and 1.5 along c). The plasmon is given for light polarised across c, where the crystal conducts best. That polarisation's ε₁ first rises through zero at 0.52 eV, but with an ε₂ of 40 that is too damped to count as a plasmon. The lowest zero that is sharp, or has little loss, is the plasmon at 15.34 eV.", "Up to 8 eV, the mean ε₂ of the transitions between bands has local peaks of 17 at 2.8 eV, 8.5 at 6.5 eV and 7.6 at 7.7 eV. For light polarised across c, the ε₂ of the transitions between bands is already over 1 at 0.3 eV, the lowest energy that is looked at, so no onset is given. A clear window, in which it stays under 1 just above the plasmon, is looked for only where the plasmon lies under 5 eV.", "At 633 nm, by axis, ε is −0.53 + 12i across c and 6.2 + 15i along c. Depending on the polarisation, it reflects 46% across c and 44% along c, a contrast of 2 points.", "Between 0.5 and 5 eV, a small sphere of it in water absorbs with its most prominent peak at 2.04 eV, where its cross-section for each volume is 15 μm² per μm³ and ε is 0.91 + 10i for the polarisation that absorbs most. By 5 eV that cross-section has risen further, to 50. The sphere's plasmon needs ε₁ near −3.5 and a small ε₂.", "From 1.13 eV to 1.99 eV, ε₁ is negative for one polarisation and positive for another, and that is the widest of several such stretches. But to count as hyperbolic it has to be larger in size than ε₂ in both, and no such range is 0.05 eV wide. Within that stretch it comes nearest at 1.56 eV, where ε is −6.5 + 17i across c and 6.0 + 15i along c."]}, "run_times": {"this_property": ["r²SCAN single point with independent-particle optics (8 atoms, 507 k-points, 106 bands, k·p interpolation between the k-points): 45 s on 4 vCPUs (AMD EPYC)."]}}